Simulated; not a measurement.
{"formula": "Eu2O3", "space_group": "P-3m1", "property": "phonon spectrum", "method": {"name": "harmonic phonons by finite displacements in r²SCAN", "program": "The DFT code for the forces and phonopy 4.13 for the interpolation, with our own scripts for the force constants and sums", "known_error": "In our tests of r²SCAN on magnetic insulators, mostly with a U, the highest optical frequency at Γ, without any longitudinal shift, was typically 1% from the measured one and at worst 35% (17 crystals), and the entropy, which lacks the spins' part, up to 22% too low (4)."}, "notes": ["The force constants are from frozen waves at 4 distinct wavevectors, on a superlattice that is at least 7 Å across.", "The sums over the modes are given whether or not the crystal survives to each temperature, and leave out anharmonicity, thermal expansion and the spins' part.", "An instability between the calculated wavevectors could be missed, as could a weak one to a uniform strain.", "The Debye temperature is that of a Debye spectrum with the same mean frequency, and can lie far from the usual one, which rests on the sound waves.", "The remaining notes are on the crystal's structure and ground state.", "A real form can lie above another if it is made at high pressure or temperature. DFT can also misrank two forms, as r²SCAN puts rutile above anatase, and hcp Co above bcc.", "r²SCAN puts Eu's filled 4f levels too high, which narrows the gap of a compound of divalent Eu or closes it, and its volume can be 5% too small. It also binds trivalent Eu too weakly, by about 0.6 eV for each Eu atom beyond its usual error, in our test against measurement.", "Beside the open 4f shell of trivalent Ce, Eu or Yb, the gap in r²SCAN usually opens at the 4f levels, and was 4 to 8 times too narrow in our tests on five oxides.", "r²SCAN can choose the wrong magnetic order, or give one to a crystal that really has none."], "caution": "Some of these results are doubtful; see the notes after them.", "values": {"has_imaginary_modes": false, "highest_frequency_cm-1": 528, "optical_frequencies_at_gamma_cm-1": [109, 109, 178, 224, 231, 231, 400, 400, 422, 423, 431, 431], "frequencies_at_zone_boundary_cm-1": {"A": [69, 69, 91, 91, 95, 139, 230, 230, 349, 393, 393, 416, 429, 438, 438], "L": [77, 90, 108, 122, 152, 218, 237, 248, 256, 348, 358, 373, 435, 474, 528], "M": [84, 112, 124, 130, 149, 206, 216, 252, 298, 311, 354, 393, 435, 485, 511]}, "dispersion_cm-1": {"(ζ, 0, 0)": {"ζ = 0": [0, 0, 0, 109, 109, 178, 224, 231, 231, 400, 400, 422, 423, 431, 431], "ζ = 1/8*": [26, 31, 70, 111, 123, 174, 233, 236, 247, 383, 390, 395, 435, 435, 458], "ζ = 1/4*": [59, 61, 114, 117, 155, 164, 244, 250, 264, 359, 373, 379, 437, 452, 486], "ζ = 3/8*": [78, 93, 126, 129, 152, 191, 232, 250, 284, 329, 360, 389, 436, 473, 505], "ζ = 1/2": [84, 112, 124, 130, 149, 206, 216, 252, 298, 311, 354, 393, 435, 485, 511]}, "(ζ, ζ, 0)": {"ζ = 0": [0, 0, 0, 109, 109, 178, 224, 231, 231, 400, 400, 422, 423, 431, 431], "ζ = 1/6*": [43, 88, 108, 146, 149, 162, 245, 261, 261, 347, 374, 384, 429, 470, 483], "ζ = 1/4*": [70, 106, 127, 144, 157, 184, 240, 245, 271, 336, 374, 396, 445, 483, 484], "ζ = 1/3*": [73, 121, 121, 153, 153, 188, 239, 239, 268, 356, 356, 412, 469, 469, 476], "ζ = 1/2": [84, 112, 124, 130, 149, 206, 216, 252, 298, 311, 354, 393, 435, 485, 511]}, "(0, 0, ζ)": {"ζ = 0": [0, 0, 0, 109, 109, 178, 224, 231, 231, 400, 400, 422, 423, 431, 431], "ζ = 1/8*": [22, 22, 32, 108, 108, 173, 231, 231, 242, 399, 399, 422, 426, 433, 433], "ζ = 1/4*": [43, 43, 61, 103, 103, 161, 230, 230, 285, 396, 396, 424, 427, 435, 435], "ζ = 3/8*": [60, 60, 85, 96, 96, 147, 230, 230, 329, 394, 394, 422, 428, 437, 437], "ζ = 1/2": [69, 69, 91, 91, 95, 139, 230, 230, 349, 393, 393, 416, 429, 438, 438]}}, "density_of_states": {"bin_width_cm-1": 40, "percent_of_modes": [1, 6, 13, 12, 7, 7, 12, 2, 6, 13, 6, 9, 6, 0]}, "mean_frequency_cm-1": 266, "mean_frequency_by_element_cm-1": {"Eu": 137, "O": 352}, "debye_temperature_of_the_mean_frequency_K": 510, "widest_gap_cm-1": 0, "zero_point_energy_meV_per_atom": 49.4, "vibrational_free_energy_meV_per_atom": {"50 K": 49, "100 K": 47, "200 K": 34, "298 K": 12, "600 K": -95, "1000 K": -294}, "vibrational_entropy_J_per_K_mol_atoms": {"50 K": 2.4, "100 K": 7.4, "200 K": 17.4, "298 K": 25.3, "600 K": 41.3, "1000 K": 53.7}, "isochoric_heat_capacity_J_per_K_mol_atoms": {"50 K": 4.5, "100 K": 10.6, "200 K": 18.1, "298 K": 21.3, "600 K": 23.9, "1000 K": 24.6}, "isochoric_specific_heat_at_298_K_J_per_g_K": 0.302, "mean_on_site_force_constant_N_per_m": {"Eu": 210, "O": 127}, "rms_displacement_along_one_axis_at_298_K_Å": null, "rms_displacement_along_one_axis_at_0_K_Å": null, "rms_displacement_by_axis_at_298_K_Å": null}, "measured": ["Measured on Eu2O3 (cubic, Ia-3): heat capacity 124.6 J/(mol K) (298 K).", "Measured on Eu2O3 (Ia-3): heat capacity 122.2 J/(mol K) (298 K).", "Measured on Eu2O3 (Ia-3): highest zone-centre phonon 559 cm⁻¹ (powder, Raman).", "Measured on Eu2O3 (cubic, Ia-3): standard entropy 147 J/(mol K).", "Measured on Eu2O3 (Ia-3): standard entropy 35 cal/(mol K) (298 K)."], "structure": {"cell": {"a": 3.765, "c": 5.84}, "sites": [["Eu", "2d", "1/3", "2/3", 0.2438], ["O", "1a", 0, 0, 0], ["O", "2d", "1/3", "2/3", 0.6494]], "relaxed_in": "r²SCAN", "starting_structure": "a calculated one from the Materials Project"}, "ground_state": {"method": "r²SCAN", "program": "dft", "energy_above_hull_meV_per_atom": 26, "magnetic_order": "ferromagnetic"}, "notes_on_the_results": {"notes": ["With so small a gap the electrons are smeared by 0.15 eV, as a metal's are, which can put some of them across it.", "The band gap in r²SCAN is too small for Born charges, so the LO–TO splitting is left out near Γ, and the top of each band of modes may be too low. So may the highest frequency, and any gap between the bands may be too wide or not be real.", "No mode is imaginary at the wavevectors that were calculated. Between them the interpolation dips to 13i cm⁻¹ in a few modes, which is probably its own error.", "The zone's boundary is listed only where a wave doubles the cell. The softest mode there has 92% of its kinetic energy on Eu, and moves the atoms mostly perpendicular to c. Eu moves furthest.", "The spectrum has no gap wider than 6 cm⁻¹.", "The displacements are unsettled and may be far off, and the sums at 50 to 200 K are less sure than the rest, since they rest on the longest waves, which the interpolation makes too soft.", "The forces are those of its calculated ferromagnetic order at 0 K.", "The dispersion's lines are in the reciprocal axes of the conventional cell, and run from Γ up to the wave that doubles the primitive cell. A point with * is interpolated, which is least sure for the lowest branches, and can make a real mode imaginary. On a superlattice under 10 Å across, a low mode with * can be off by half or more, as one was in our test of HfVGe. Here the interpolation may well make the lowest modes too soft. Without the LO–TO splitting, its longitudinal modes may be too low at ζ = 0, and any interpolated point is less sure.", "The remaining notes are on the crystal's structure and ground state.", "The crystal lies 26 meV per atom above another structure of this formula, a measured one (COD 2300536) in space group Ia-3.", "Its Eu has a moment of about 6 μB, which marks it as trivalent, or nearly so. The real trivalent ion has no moment in its ground state, since its orbital moment, which is left out here, cancels its spin. r²SCAN also puts its one empty majority-spin 4f level at or just above the Fermi level, which closes any real gap or makes it far too narrow."]}, "run_times": {"this_property": ["r²SCAN single point (5 atoms, 1,920 k-points, spin-polarised): 30 s on 4 vCPUs (AMD EPYC).", "r²SCAN single point, 21 runs (spin-polarised): from 42 s (5 atoms, 1,920 k-points) to 1.7 min (10 atoms, 960 k-points) on 16 vCPUs (AMD EPYC), summing to 25 min.", "phonopy, phonon spectrum and thermal properties from given force constants (5 atoms): 2 s on 4 vCPUs (AMD EPYC).", "phonopy, phonon density of states from given force constants (5 atoms): 2 s on 4 vCPUs (AMD EPYC).", "phonopy, phonon dispersion from given force constants (5 atoms): 1 s on 4 vCPUs (AMD EPYC).", "Together these used 6.7 vCPU-hours."]}}